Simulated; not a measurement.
{"formula": "Sc2SeS2", "space_group": "Immm", "property": "core-level binding energy in X-ray photoemission", "of": {"line": "S 2p3/2"}, "method": {"name": "HSE06 without the valence electrons' spin–orbit coupling, with a core electron taken out of one atom in a supercell of 40 atoms, and the valence electrons relaxed (ΔSCF)", "program": "dft", "known_error": "In our tests without moments, this calculation in HSE06 missed 25 measured lines of B to Ti by 0.45 eV on average, mostly on the low side."}, "notes": ["The hole leaves the supercell charged. The DFT code adds 0.27 eV for its periodic images, with the electrons' permittivity of 7.1 to 8.4 that it gives in r²SCAN.", "Counted from the valence band's top, an energy tells as much of that top as of the atom's charge, and a spectrum that is counted from the Fermi level would lie higher.", "The energies are the calculation's own, with no measured line to set their scale. In the supercell, the DFT code's search for a lower state of the electrons was off. Satellites, vibrations and surfaces are left out.", "The remaining notes are on the crystal's structure and ground state.", "The gap in r²SCAN is typically 20 to 30% too narrow, by our tests."], "structure": {"cell": {"a": 3.765, "b": 5.112, "c": 11.86}, "sites": [["Sc", "4i", 0, 0, 0.1631], ["Se", "2b", 0, 0.5, 0.5], ["S", "4j", 0.5, 0, 0.3098]], "relaxed_in": "r²SCAN", "starting_structure": "a calculated one, made by putting other elements into a structure from the Materials Project or the Crystallography Open Database and relaxing it with the learned potential PET-OMat"}, "values": {"binding_energy_from_the_valence_band_top_eV": 159.98, "counted_from": "the valence band's top"}, "ground_state": {"method": "r²SCAN", "program": "dft", "energy_above_hull_meV_per_atom": 13, "magnetic_order": "none"}, "notes_on_the_results": {"notes": ["The same calculation in plain r²SCAN gives 162.25 eV. Part of that difference is the core's own, and alike in all of the element's crystals."]}, "run_times": {"this_property": ["HSE06 single point (5 atoms, 64 k-points): 9 s on 16 vCPUs (AMD EPYC).", "r²SCAN DFPT permittivity and Born charges with their ground state (5 atoms, 200 k-points, further k-points of its own for the field's response): 11 s on 16 vCPUs (AMD EPYC).", "pydefect, image-charge correction: 2 s on 4 vCPUs (Intel Xeon).", "HSE06 ΔSCF core-level binding energy from a ground state and a spin-polarised core-hole run (40 atoms, 8 k-points): 13 min on 32 vCPUs (AMD EPYC).", "r²SCAN single point (5 atoms, 64 k-points): 4 s on 4 vCPUs (AMD EPYC).", "r²SCAN ΔSCF core-level binding energy from a ground state and a spin-polarised core-hole run (40 atoms, 8 k-points): 50 s on 16 vCPUs (AMD EPYC).", "Together these used 7.2 vCPU-hours."]}}